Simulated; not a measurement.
{"formula": "FrCl", "space_group": "Pm-3m", "property": "band gap", "method": {"name": "HSE06, without phonons or spin–orbit coupling, but for the values that name the coupling", "program": "dft"}, "notes": ["The change that spin–orbit coupling makes to the gap is from HSE06 made self-consistent with it.", "The remaining notes are on the crystal's structure and ground state.", "Nearly all the compounds of Fr from which the hull is built are copies of like elements' compounds, so a missing competing phase is likelier than usual."], "structure": {"cell": {"a": 4.172}, "sites": [["Fr", "1a", 0, 0, 0], ["Cl", "1b", 0.5, 0.5, 0.5]], "relaxed_in": "r²SCAN+rVV10", "starting_structure": "a guess, made by putting other elements into another crystal's structure, with its cell estimated from like compounds, by learned potentials and a fit to DFT's volumes"}, "values": {"band_gap_eV": 5.94, "gap_type": "direct", "valence_top_at": "Γ", "conduction_bottom_at": "Γ", "least_direct_gap_eV": 5.94, "band_gap_with_spin_orbit_eV": 5.74, "least_direct_gap_with_spin_orbit_eV": 5.74}, "ground_state": {"method": "r²SCAN+rVV10", "program": "dft", "energy_above_hull_meV_per_atom": 0, "band_gap_eV": 5.36, "band_gap_with_spin_orbit_eV": 5.2, "magnetic_order": "none"}, "notes_on_the_results": {"on_the_method": {"known_error": "In our tests on ten ionic halides to which it gave 4 to 6 eV, HSE06 was 1.1 to 2.6 eV narrower than the measured band gap."}}, "run_times": {"this_property": ["HSE06 single point with band energies (2 atoms, 5×5×5 k-mesh, bands at 3 k-points): 4 s on 16 vCPUs (Intel Xeon).", "HSE06 single point (2 atoms, 54 k-points): 3 s on 16 vCPUs (Intel Xeon).", "HSE06+SOC single point (2 atoms, 54 k-points): 62 s on 16 vCPUs (Intel Xeon).", "Together these used 18 vCPU-minutes."]}}